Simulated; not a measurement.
{"case": "Sn in place of Ge or Si at the interface of Si₀.₅Ge₀.₅ on Si(110)", "method": "The results below are calculated by density functional theory, and not measured. Each follows the name of its functional. The learned potential PET-MAD relaxed 187 starting structures. From its lowest, r²SCAN in our DFT code (PAW, 500 eV, Gaussian smearing of 0.1 eV) relaxed 13 to 0.02 eV/Å on a shifted 3×3 k-mesh, and gave the listed sites' values on 5×5. The cell keeps the clean superlattice's size. HSE06, also in our DFT code, ran on the whole cell at r²SCAN's structures. Its value is its difference from r²SCAN on 2×2, added to r²SCAN's. Taking that on 2×2 with another shift instead moves the energies and shifts that are given by up to 0.01 eV. Band edges are the bulk crystal's in the same functional, placed in the cell by the potential at its atoms. For the lower density, only each region's lowest site, and any undistorted rival of a distorted one, were relaxed again by r²SCAN in a wider cell, with spin where they had it and values on 2×3. The meshes leave a change of under about 0.03 eV between the densities unresolved. A site has spin only where a moment is given. Nothing has spin–orbit coupling.", "check_against_measurements": "Eight partition energies, of B, P and As between Si or Ge and SiGe and of Be and Zn at junctions on GaAs and InP, were compared with values worked out from measured concentrations, after scaling to the measured alloy where that differed. r²SCAN had the preferred side right in all eight and missed them by 0.05 eV (root mean square), and HSE06 by 0.07 eV, against 0.12 eV for guessing no preference. Arsenic was tested only against Ge, and the values on Si are means over two ordered alloys, of which that with 25% Ge gave P no preference. No measurement tested the segregation energies to the interface itself, the shifts, the offsets, any interstitial, any other dopant or host, or any other sort of junction.", "numerical_checks": "In 13 cases at such junctions, r²SCAN single points in VASP came within 0.02 eV of our DFT code's for one segregation energy each and any shift, and a finer k-mesh moved those by up to 0.02 eV. A longer search found no lower site for that energy. In eight more, with Li, Na, Cu, Br, Tl, Pb, Sc and Cd, r²SCAN in VASP came within 0.03 eV.", "limits": "This is one ordered interface at 0 K, with one dopant atom in each cell. It has no steps, dislocations, vacancies, clusters or second phases, which can dominate a real sample, and nothing tests whether so much of the dopant would dissolve.", "interface": "Calculated figures here are r²SCAN's, unless another method is named. The cell is a coherent (110) superlattice of 27 Å of Si and 28 Å of Si₀.₅Ge₀.₅, in the diamond structure, at r²SCAN's lattice constant of Si (a = 5.444 Å). The Si₀.₅Ge₀.₅ is compressed by 1.9% in the plane. The Si₀.₅Ge₀.₅ is an ordered stand-in for the random alloy, in which every atom has two Ge and two Si neighbours. The atoms and the period were relaxed in r²SCAN from the ideal lattice's sites. No intermixed or stepped interface was tried, and there are no dislocations.", "definitions": "The segregation energy is that of the cell with Sn on the lowest site found at the interface, less that with it on the lowest found in one side's interior, both in place of Ge or Si. It is negative where the dopant prefers the interface, which reaches from about 5.0 Å under the boundary to 3.9 Å over it. The boundary is the height at which Si, below, meets Si₀.₅Ge₀.₅. The energies in sites count from that lowest site at the interface. Every cell is neutral and has one dopant, so in an interior too the dopants form a sheet. Its carriers can pass to the other side, 1 to 2 nm away, so that reference isn't a bulk crystal's at a set Fermi level. The shift is the rise that the dopant gives to the bands of Si₀.₅Ge₀.₅ against those of Si, from the electrostatic potential at each side's deep atoms, followed along its slope to the boundary. Only one of the cell's two interfaces is doped. An offset is the edge of Si₀.₅Ge₀.₅ less that of Si. Sn was also tried as an interstitial, with DFT only where the potential put that near the lowest. Sites that replace different atoms are compared at the chemical potentials that the crystals Si and SiGe set.", "warnings": ["The alloy is one ordered arrangement. In r²SCAN two such alloys on Si departed from a steady trend with Ge by about 0.1 eV in the conduction offset and 0.06 eV in donors' energies, so smaller values needn't have a random alloy's sign."], "dopant_density_in_1e14_per_cm2": 1.19, "segregation_energy_eV": {"from the interior of Si": {"r2SCAN": -0.01, "HSE06": -0.01}, "from the interior of Si₀.₅Ge₀.₅": {"r2SCAN": -0.01, "HSE06": -0.02}}, "band_offset_shift_eV": {"r2SCAN": -0.01, "HSE06": -0.01}, "lowest_site_at_the_interface": {"relaxed_in": "r2SCAN", "place": "the first atomic layer of Si", "sort": "in place of Si", "height_over_the_boundary_A": -1.0, "neighbours": "3 Si at 2.53 to 2.54 Å and 1 Ge at 2.57 Å", "replaces_atom": 105}, "partition_energy_eV": {"inside Si₀.₅Ge₀.₅ less inside Si": {"r2SCAN": 0.01, "HSE06": 0.01}}, "band_offsets_eV": {"r2SCAN": {"clean": {"valence": 0.4, "conduction": -0.02}, "doped": {"valence": 0.39, "conduction": -0.03}}, "HSE06": {"clean": {"valence": 0.43, "conduction": -0.05}, "doped": {"valence": 0.42, "conduction": -0.06}}}, "at_a_lower_density_in_r2SCAN": {"dopant_density_in_1e14_per_cm2": 0.6, "segregation_energy_eV": {"from the interior of Si": -0.01, "from the interior of Si₀.₅Ge₀.₅": -0.02}, "band_offset_shift_eV": 0.0, "neighbours_at_the_interface": "3 Si at 2.53 Å and 1 Ge at 2.56 Å"}, "sites": [{"relaxed_in": "r2SCAN", "place": "the interior of Si", "sort": "in place of Si", "height_over_the_boundary_A": -14.4, "neighbours": "4 Si at 2.53 to 2.54 Å", "replaces_atom": 49, "counts_as_the_interface": false, "energy_eV": {"r2SCAN": 0.01, "HSE06": 0.01}}, {"relaxed_in": "r2SCAN", "place": "the fifth atomic layer of Si", "sort": "in place of Si", "height_over_the_boundary_A": -8.7, "neighbours": "4 Si at 2.53 to 2.54 Å", "replaces_atom": 73, "counts_as_the_interface": false, "energy_eV": {"r2SCAN": 0.01}}, {"relaxed_in": "r2SCAN", "place": "the third atomic layer of Si", "sort": "in place of Si", "height_over_the_boundary_A": -4.8, "neighbours": "4 Si at 2.53 to 2.54 Å", "replaces_atom": 89, "counts_as_the_interface": true, "energy_eV": {"r2SCAN": 0.0, "HSE06": 0.0}, "band_offset_shift_eV": {"r2SCAN": -0.01, "HSE06": -0.01}}, {"relaxed_in": "r2SCAN", "place": "the second atomic layer of Si", "sort": "in place of Si", "height_over_the_boundary_A": -2.9, "neighbours": "4 Si at 2.53 to 2.54 Å", "replaces_atom": 97, "counts_as_the_interface": true, "energy_eV": {"r2SCAN": 0.01}, "band_offset_shift_eV": {"r2SCAN": 0.0}}, {"relaxed_in": "r2SCAN", "place": "the first atomic layer of Si", "sort": "in place of Si", "height_over_the_boundary_A": -1.0, "neighbours": "3 Si at 2.53 to 2.54 Å and 1 Ge at 2.57 Å", "replaces_atom": 105, "counts_as_the_interface": true, "energy_eV": {"r2SCAN": 0.0, "HSE06": 0.0}, "band_offset_shift_eV": {"r2SCAN": -0.01, "HSE06": -0.01}}, {"relaxed_in": "r2SCAN", "place": "the second atomic layer of Si₀.₅Ge₀.₅", "sort": "in place of Si", "height_over_the_boundary_A": 2.9, "neighbours": "2 Si at 2.51 to 2.54 Å and 2 Ge at 2.55 to 2.56 Å", "replaces_atom": 121, "counts_as_the_interface": true, "energy_eV": {"r2SCAN": 0.02}, "band_offset_shift_eV": {"r2SCAN": 0.0}}, {"relaxed_in": "r2SCAN", "place": "the interior of Si₀.₅Ge₀.₅", "sort": "in place of Ge", "height_over_the_boundary_A": 12.8, "neighbours": "2 Si at 2.51 to 2.53 Å and 2 Ge at 2.54 to 2.56 Å", "replaces_atom": 163, "counts_as_the_interface": false, "energy_eV": {"r2SCAN": 0.04}}, {"relaxed_in": "r2SCAN", "place": "the interior of Si₀.₅Ge₀.₅", "sort": "in place of Si", "height_over_the_boundary_A": 12.9, "neighbours": "2 Si at 2.52 to 2.54 Å and 2 Ge at 2.55 to 2.57 Å", "replaces_atom": 161, "counts_as_the_interface": false, "energy_eV": {"r2SCAN": 0.01, "HSE06": 0.02}}], "change_in_an_electrons_potential_energy": {"about": "In r²SCAN, with the dopant on that lowest site: the median over the other atoms in slices of 4 Å, against the deep atoms of Si.", "height_over_the_boundary_A": [-25, -21, -17, -13, -10, -6, -2, 2, 6, 10, 14, 18, 22, 26], "eV": [0.0, 0.0, 0.0, 0.0, 0.0, 0.0, 0.0, -0.01, 0.0, 0.0, 0.0, 0.0, 0.0, 0.0]}, "structures": {"about": "Cartesian positions in Å, both relaxed in r²SCAN. The doped one has the lowest site at the interface, and began from PET-MAD's relaxed structure. Atoms count from 1.", "cell": [[9.4299, 0.0, 0.0], [3.1433, 8.8906, 0.0], [0.0, 0.0, 54.6687]], "boundary_z": 26.69, "clean": ["Si -0.005 0.027 0.717", "Si 6.281 4.472 0.716", "Si 7.075 6.684 0.699", "Si 0.789 2.239 0.699", "Si 7.074 -0.026 0.715", "Si 3.931 4.419 0.716", "Si 3.139 2.206 0.699", "Si 9.425 6.651 0.699", "Si 3.927 7.781 2.624", "Si 7.071 3.336 2.623", "Si 6.283 7.784 2.625", "Si 9.427 3.339 2.625", "Si 6.286 1.110 2.623", "Si 3.143 5.555 2.623", "Si 3.930 1.107 2.626", "Si 10.217 5.553 2.626", "Si 3.141 2.226 4.546", "Si 9.428 6.671 4.546", "Si 7.071 6.665 4.545", "Si 0.784 2.220 4.545", "Si 7.072 0.003 4.551", "Si 3.928 4.448 4.551", "Si -0.001 -0.003 4.551", "Si 6.285 4.442 4.551", "Si 3.927 1.112 6.471", "Si 10.214 5.557 6.471", "Si 6.286 7.778 6.470", "Si 9.429 3.333 6.471", "Si 3.928 7.778 6.476", "Si 7.072 3.333 6.476", "Si 6.284 1.112 6.475", "Si 3.141 5.557 6.475", "Si -0.002 0.000 8.399", "Si 6.285 4.446 8.399", "Si 7.071 6.668 8.397", "Si 0.784 2.223 8.398", "Si 7.070 -0.001 8.399", "Si 3.927 4.445 8.399", "Si 3.141 2.222 8.397", "Si 9.428 6.667 8.398", "Si 3.927 7.779 10.324", "Si 7.070 3.335 10.324", "Si 6.284 7.779 10.323", "Si 9.428 3.334 10.323", "Si 6.285 1.111 10.324", "Si 3.142 5.556 10.324", "Si 3.927 1.111 10.323", "Si 10.214 5.556 10.323", "Si 3.141 2.222 12.249", "Si 9.427 6.668 12.248", "Si 7.070 6.668 12.249", "Si 0.783 2.223 12.249", "Si 7.070 0.000 12.249", "Si 3.926 4.445 12.250", "Si -0.002 0.000 12.249", "Si 6.284 4.445 12.250", "Si 3.927 1.112 14.175", "Si 10.213 5.557 14.175", "Si 6.284 7.780 14.175", "Si 9.428 3.334 14.175", "Si 3.927 7.779 14.174", "Si 7.070 3.334 14.174", "Si 6.285 1.111 14.174", "Si 3.141 5.557 14.175", "Si -0.002 0.000 16.099", "Si 6.284 4.445 16.099", "Si 7.070 6.668 16.100", "Si 0.784 2.223 16.100", "Si 7.071 0.000 16.099", "Si 3.927 4.446 16.100", "Si 3.141 2.223 16.100", "Si 9.428 6.668 16.100", "Si 3.928 7.780 18.024", "Si 7.071 3.335 18.024", "Si 6.285 7.779 18.025", "Si 9.429 3.334 18.026", "Si 6.284 1.112 18.024", "Si 3.141 5.557 18.025", "Si 3.927 1.112 18.025", "Si 10.214 5.557 18.026", "Si 3.142 2.222 19.952", "Si 9.428 6.667 19.952", "Si 7.070 6.670 19.952", "Si 0.784 2.225 19.953", "Si 7.071 -0.001 19.948", "Si 3.928 4.444 19.948", "Si -0.002 0.002 19.948", "Si 6.285 4.447 19.947", "Si 3.931 1.111 21.878", "Si 10.218 5.557 21.878", "Si 6.282 7.781 21.878", "Si 9.425 3.336 21.878", "Si 3.924 7.781 21.872", "Si 7.068 3.335 21.872", "Si 6.287 1.111 21.872", "Si 3.145 5.556 21.871", "Si -0.001 0.000 23.800", "Si 6.286 4.444 23.800", "Si 7.075 6.664 23.797", "Si 0.789 2.219 23.797", "Si 7.069 0.002 23.800", "Si 3.926 4.448 23.799", "Si 3.139 2.228 23.797", "Si 9.426 6.672 23.798", "Si 3.951 7.768 25.707", "Si 7.095 3.322 25.707", "Si 6.302 7.777 25.722", "Si 9.446 3.332 25.723", "Si 6.261 1.124 25.707", "Si 3.118 5.570 25.707", "Si 3.910 1.114 25.724", "Si 10.197 5.559 25.725", "Si 3.135 2.179 27.680", "Si 9.421 6.624 27.680", "Si 7.078 6.714 27.679", "Si 0.792 2.268 27.680", "Ge 7.046 -0.019 27.652", "Ge 3.903 4.426 27.652", "Ge 0.027 0.020 27.653", "Ge 6.314 4.465 27.653", "Si 3.910 1.106 29.634", "Si 10.197 5.550 29.634", "Si 6.304 7.786 29.634", "Si 9.448 3.340 29.634", "Ge 3.934 7.807 29.676", "Ge 7.077 3.361 29.676", "Ge 6.281 1.085 29.675", "Ge 3.138 5.530 29.675", "Si -0.010 -0.020 31.660", "Si 6.276 4.426 31.659", "Ge 7.048 6.665 31.608", "Ge 0.762 2.220 31.610", "Si 7.082 0.020 31.659", "Si 3.939 4.466 31.659", "Ge 3.168 2.227 31.609", "Ge 9.454 6.671 31.609", "Si 3.911 7.775 33.597", "Si 7.055 3.330 33.596", "Ge 6.280 7.756 33.635", "Ge 9.424 3.311 33.637", "Si 6.305 1.117 33.596", "Si 3.161 5.562 33.596", "Ge 3.936 1.135 33.636", "Ge 10.222 5.581 33.636", "Si 3.133 2.206 35.616", "Si 9.420 6.652 35.617", "Si 7.083 6.686 35.616", "Si 0.796 2.240 35.617", "Ge 7.048 0.000 35.573", "Ge 3.906 4.445 35.572", "Ge 0.024 0.000 35.573", "Ge 6.311 4.446 35.573", "Si 3.911 1.108 37.553", "Si 10.198 5.553 37.553", "Si 6.305 7.785 37.554", "Si 9.449 3.340 37.554", "Ge 3.936 7.802 37.600", "Ge 7.080 3.358 37.599", "Ge 6.280 1.089 37.600", "Ge 3.137 5.533 37.599", "Si -0.010 -0.015 39.578", "Si 6.277 4.431 39.577", "Ge 7.048 6.670 39.532", "Ge 0.762 2.225 39.533", "Si 7.083 0.016 39.578", "Si 3.940 4.462 39.578", "Ge 3.167 2.223 39.532", "Ge 9.453 6.668 39.531", "Si 3.911 7.776 41.514", "Si 7.054 3.331 41.514", "Ge 6.280 7.758 41.561", "Ge 9.423 3.313 41.561", "Si 6.305 1.116 41.515", "Si 3.162 5.562 41.514", "Ge 3.937 1.135 41.560", "Ge 10.223 5.581 41.559", "Si 3.133 2.208 43.538", "Si 9.419 6.652 43.538", "Si 7.083 6.684 43.539", "Si 0.796 2.239 43.538", "Ge 7.048 0.001 43.494", "Ge 3.905 4.447 43.493", "Ge 0.024 0.000 43.492", "Ge 6.310 4.445 43.492", "Si 3.909 1.107 45.475", "Si 10.197 5.552 45.475", "Si 6.306 7.783 45.476", "Si 9.450 3.338 45.477", "Ge 3.938 7.803 45.519", "Ge 7.081 3.358 45.519", "Ge 6.278 1.091 45.519", "Ge 3.135 5.535 45.519", "Si -0.011 -0.015 47.496", "Si 6.276 4.430 47.496", "Ge 7.049 6.669 47.456", "Ge 0.761 2.224 47.457", "Si 7.082 0.015 47.495", "Si 3.939 4.460 47.495", "Ge 3.167 2.221 47.456", "Ge 9.455 6.666 47.455", "Si 3.907 7.776 49.432", "Si 7.051 3.331 49.432", "Ge 6.276 7.758 49.482", "Ge 9.419 3.314 49.483", "Si 6.309 1.114 49.433", "Si 3.166 5.559 49.433", "Ge 3.941 1.134 49.483", "Ge 10.228 5.580 49.483", "Si 3.131 2.207 51.458", "Si 9.417 6.652 51.458", "Si 7.083 6.683 51.457", "Si 0.797 2.238 51.458", "Ge 7.046 0.003 51.416", "Ge 3.902 4.449 51.417", "Ge 0.027 -0.004 51.415", "Ge 6.313 4.441 51.415", "Si 3.885 1.119 53.412", "Si 10.172 5.564 53.412", "Si 6.331 7.771 53.412", "Si 9.474 3.326 53.412", "Ge 3.956 7.799 53.439", "Ge 7.099 3.354 53.439", "Ge 6.260 1.093 53.438", "Ge 3.116 5.539 53.439"], "doped": ["Si -0.009 0.032 0.698", "Si 6.277 4.477 0.698", "Si 7.071 6.689 0.682", "Si 0.784 2.244 0.682", "Si 7.071 -0.021 0.698", "Si 3.927 4.424 0.698", "Si 3.134 2.211 0.682", "Si 9.421 6.657 0.682", "Si 3.923 7.786 2.603", "Si 7.067 3.340 2.604", "Si 6.278 7.789 2.606", "Si 9.422 3.344 2.606", "Si 6.281 1.115 2.603", "Si 3.138 5.560 2.603", "Si 3.926 1.112 2.605", "Si 10.213 5.557 2.606", "Si 3.138 2.231 4.523", "Si 9.424 6.677 4.523", "Si 7.067 6.669 4.523", "Si 0.781 2.224 4.523", "Si 7.068 0.008 4.528", "Si 3.924 4.453 4.529", "Si -0.006 0.002 4.528", "Si 6.281 4.448 4.529", "Si 3.923 1.116 6.446", "Si 10.210 5.562 6.446", "Si 6.282 7.784 6.446", "Si 9.425 3.339 6.446", "Si 3.925 7.783 6.449", "Si 7.068 3.338 6.451", "Si 6.280 1.117 6.451", "Si 3.137 5.562 6.451", "Si -0.006 0.006 8.370", "Si 6.281 4.451 8.372", "Si 7.068 6.673 8.370", "Si 0.781 2.228 8.370", "Si 7.067 0.004 8.372", "Si 3.924 4.449 8.372", "Si 3.138 2.227 8.370", "Si 9.424 6.673 8.370", "Si 3.924 7.784 10.290", "Si 7.067 3.339 10.295", "Si 6.281 7.784 10.293", "Si 9.424 3.340 10.293", "Si 6.281 1.117 10.294", "Si 3.138 5.562 10.294", "Si 3.924 1.116 10.293", "Si 10.211 5.561 10.293", "Si 3.138 2.228 12.216", "Si 9.425 6.673 12.216", "Si 7.068 6.672 12.217", "Si 0.781 2.227 12.216", "Si 7.067 0.005 12.216", "Si 3.924 4.449 12.217", "Si -0.005 0.005 12.211", "Si 6.281 4.450 12.218", "Si 3.924 1.116 14.138", "Si 10.211 5.561 14.138", "Si 6.282 7.784 14.140", "Si 9.425 3.340 14.139", "Si 3.925 7.783 14.131", "Si 7.067 3.339 14.141", "Si 6.281 1.117 14.139", "Si 3.138 5.561 14.140", "Si -0.006 0.006 16.049", "Si 6.281 4.452 16.064", "Si 7.069 6.673 16.064", "Si 0.782 2.228 16.062", "Si 7.067 0.004 16.061", "Si 3.924 4.449 16.063", "Si 3.138 2.226 16.062", "Si 9.426 6.672 16.062", "Si 3.926 7.783 17.964", "Si 7.069 3.338 17.984", "Si 6.283 7.783 17.988", "Si 9.424 3.339 17.986", "Si 6.281 1.118 17.984", "Si 3.139 5.561 17.987", "Si 3.923 1.115 17.987", "Si 10.211 5.562 17.987", "Si 3.130 2.229 19.908", "Si 9.427 6.682 19.908", "Si 7.068 6.667 19.914", "Si 0.775 2.228 19.911", "Si 7.070 0.010 19.906", "Si 3.931 4.447 19.909", "Si -0.002 0.001 19.880", "Si 6.286 4.444 19.911", "Si 3.915 1.102 21.822", "Si 10.231 5.569 21.821", "Si 6.283 7.773 21.842", "Si 9.425 3.362 21.830", "Si 3.924 7.781 21.796", "Si 7.066 3.339 21.842", "Si 6.264 1.120 21.825", "Si 3.152 5.553 21.837", "Si -0.055 0.079 23.633", "Si 6.289 4.443 23.777", "Si 7.115 6.652 23.752", "Si 0.786 2.256 23.747", "Si 7.037 0.016 23.749", "Si 3.925 4.405 23.755", "Si 3.140 2.193 23.754", "Si 9.457 6.660 23.754", "Sn 3.955 7.769 25.694", "Si 7.095 3.324 25.689", "Si 6.482 7.770 25.709", "Si 9.431 3.316 25.707", "Si 6.281 1.134 25.689", "Si 3.068 5.404 25.691", "Si 3.943 1.128 25.707", "Si 10.173 5.533 25.706", "Si 3.135 2.145 27.689", "Si 9.455 6.612 27.689", "Si 7.122 6.700 27.693", "Si 0.792 2.305 27.696", "Ge 7.012 -0.005 27.668", "Ge 3.903 4.384 27.668", "Ge -0.027 0.098 27.789", "Ge 6.315 4.465 27.640", "Si 3.893 1.097 29.656", "Si 10.212 5.565 29.657", "Si 6.308 7.777 29.639", "Si 9.449 3.368 29.647", "Ge 3.937 7.805 29.724", "Ge 7.076 3.366 29.670", "Ge 6.256 1.095 29.689", "Ge 3.146 5.527 29.679", "Si -0.012 -0.018 31.695", "Si 6.277 4.422 31.662", "Ge 7.047 6.660 31.616", "Ge 0.751 2.225 31.617", "Si 7.079 0.032 31.667", "Si 3.942 4.466 31.665", "Ge 3.154 2.232 31.620", "Ge 9.453 6.686 31.622", "Si 3.907 7.778 33.624", "Si 7.051 3.333 33.604", "Ge 6.276 7.759 33.640", "Ge 9.417 3.317 33.642", "Si 6.300 1.123 33.605", "Si 3.160 5.564 33.602", "Ge 3.932 1.138 33.641", "Ge 10.222 5.585 33.642", "Si 3.129 2.208 35.621", "Si 9.417 6.654 35.621", "Si 7.080 6.690 35.619", "Si 0.792 2.245 35.621", "Ge 7.044 0.003 35.579", "Ge 3.901 4.447 35.578", "Ge 0.020 0.007 35.592", "Ge 6.306 4.453 35.577", "Si 3.906 1.111 37.558", "Si 10.193 5.557 37.558", "Si 6.302 7.788 37.557", "Si 9.445 3.344 37.557", "Ge 3.934 7.805 37.610", "Ge 7.077 3.361 37.600", "Ge 6.273 1.094 37.602", "Ge 3.131 5.538 37.601", "Si -0.015 -0.012 39.583", "Si 6.272 4.433 39.577", "Ge 7.045 6.671 39.534", "Ge 0.758 2.227 39.534", "Si 7.078 0.022 39.578", "Si 3.935 4.466 39.577", "Ge 3.162 2.228 39.534", "Ge 9.450 6.674 39.534", "Si 3.906 7.779 41.517", "Si 7.049 3.334 41.513", "Ge 6.273 7.762 41.557", "Ge 9.417 3.317 41.557", "Si 6.301 1.120 41.513", "Si 3.158 5.565 41.513", "Ge 3.933 1.138 41.558", "Ge 10.220 5.583 41.558", "Si 3.128 2.211 43.534", "Si 9.415 6.656 43.534", "Si 7.078 6.689 43.534", "Si 0.792 2.244 43.534", "Ge 7.044 0.004 43.489", "Ge 3.901 4.449 43.489", "Ge 0.019 0.006 43.491", "Ge 6.306 4.451 43.489", "Si 3.904 1.112 45.470", "Si 10.191 5.557 45.470", "Si 6.302 7.788 45.470", "Si 9.445 3.343 45.470", "Ge 3.934 7.806 45.513", "Ge 7.077 3.361 45.512", "Ge 6.272 1.094 45.512", "Ge 3.129 5.540 45.512", "Si -0.016 -0.011 47.487", "Si 6.271 4.434 47.486", "Ge 7.043 6.673 47.448", "Ge 0.757 2.228 47.448", "Si 7.078 0.021 47.487", "Si 3.935 4.466 47.486", "Ge 3.162 2.227 47.448", "Ge 9.449 6.673 47.448", "Si 3.901 7.781 49.422", "Si 7.044 3.336 49.422", "Ge 6.269 7.763 49.471", "Ge 9.412 3.318 49.471", "Si 6.304 1.119 49.422", "Si 3.161 5.565 49.422", "Ge 3.936 1.137 49.472", "Ge 10.223 5.583 49.472", "Si 3.126 2.212 51.444", "Si 9.413 6.657 51.444", "Si 7.079 6.689 51.444", "Si 0.792 2.243 51.444", "Ge 7.040 0.008 51.403", "Ge 3.897 4.453 51.403", "Ge 0.021 0.002 51.404", "Ge 6.308 4.447 51.403", "Si 3.879 1.124 53.397", "Si 10.166 5.569 53.397", "Si 6.325 7.777 53.397", "Si 9.469 3.332 53.397", "Ge 3.951 7.803 53.423", "Ge 7.095 3.357 53.423", "Ge 6.254 1.098 53.423", "Ge 3.110 5.543 53.423"]}, "run_times": ["r²SCAN relaxation in our DFT code, 14 runs (224 atoms): 163 to 541 s each on 16 vCPUs (AMD EPYC, Intel Xeon).", "search of the dopant's sites with the learned potential PET-MAD (224 atoms): 521 s on 16 vCPUs (AMD EPYC).", "r²SCAN single point in our DFT code, 12 runs (2 to 224 atoms): 4 to 103 s each on 16 vCPUs (AMD EPYC).", "r²SCAN single point in our DFT code, 21 runs (224 to 448 atoms): 190 to 396 s each on 32 vCPUs (AMD EPYC).", "HSE06 single point in our DFT code, 10 runs (224 atoms): 135 to 301 s each on 32 vCPUs (AMD EPYC).", "r²SCAN relaxation in our DFT code, 4 runs (448 atoms): 225 to 419 s each on 32 vCPUs (AMD EPYC).", "r²SCAN band edges of a bulk crystal in our DFT code, 4 runs (2 to 8 atoms): 4 to 18 s each on 16 vCPUs (AMD EPYC).", "HSE06 band edges of a bulk crystal in our DFT code, 2 runs (2 to 8 atoms): 6 to 24 s each on 16 vCPUs (AMD EPYC)."]}